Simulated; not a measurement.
{"formula": "YI3", "space_group": "R-3", "property": "electric field gradients and quadrupole couplings", "method": {"name": "r²SCAN+rVV10", "program": "dft", "known_error": "In our tests on 74 crystals, 83 quadrupole couplings of various elements lay typically 10% from the measured ones, and within 25% four times in five, though small ones can be far off."}, "notes": ["The gradients are for atoms at rest. Vzz is the tensor's principal value of largest size. A coupling is the size of eQVzz/h, for the isotope's tabulated quadrupole moment Q (Stone, IAEA, INDC(NDS)-0833, 2021).", "Spin–orbit coupling is left out, which can move the gradients at and beside I. In our tests it moved some heavy elements' by next to nothing, and Bi's in Bi₂Se₃ by over half.", "The remaining notes are on the crystal's structure and ground state.", "The gap of a halide in r²SCAN+rVV10 is typically 25 to 35% too narrow, by our tests.", "With spin–orbit coupling a gap in r²SCAN+rVV10 is usually too narrow, so it needn't be nearer the real one than the gap without."], "structure": {"cell": {"a": 7.493, "c": 20.812}, "sites": [["Y", "6c", 0, 0, 0.1663], ["I", "18f", 0.0009, 0.3423, 0.4158]], "relaxed_in": "r²SCAN+rVV10", "starting_structure": "a measured one from the Crystallography Open Database"}, "values": {"sites": {"Y": {"Vzz_1e21_V_per_m2": -0.24, "asymmetry": 0.0}, "I": {"Vzz_1e21_V_per_m2": -16.4, "asymmetry": 0.06, "Vzz_axis": "at 89° to its shortest bond (to Y)", "isotope": "127I", "quadrupole_coupling_size_MHz": 274, "highest_NQR_line_MHz": 82.0}}}, "ground_state": {"method": "r²SCAN+rVV10", "program": "dft", "energy_above_hull_meV_per_atom": 0, "magnetic_order": "none"}, "notes_on_the_results": {"notes": ["Among the atoms of I, Vzz lies along 3 different directions.", "By Löwdin's projections, I's p orbital along the axis of Vzz holds 1.85 electrons, and the two across it 1.73 each on average. These counts move charge from anions to cations, so they compare only between sites with like neighbours, and to about 0.03 electron. In our tests an imbalance of under 0.2 electron followed the gradient poorly."]}, "run_times": {"this_property": ["r²SCAN+rVV10 single point with electric field gradients (8 atoms, 5×5×5 k-mesh): 21 s on 4 vCPUs (AMD EPYC).", "r²SCAN+rVV10 single point (8 atoms, 5×5×5 k-mesh): 27 s on 4 vCPUs (AMD EPYC).", "Together these used 3.2 vCPU-minutes."]}}